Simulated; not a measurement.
{"formula": "Ba2MgCu3Sn4", "space_group": "P-4m2", "property": "Mössbauer parameters", "of": {"nucleus": "119Sn"}, "method": {"name": "r²SCAN", "program": "dft", "known_error": "In our tests its isomer shifts missed 27 measured ones by 0.12 mm/s on average, and its splittings were typically a quarter off, and too large for tin(II)."}, "notes": ["The parameters are for atoms at rest. Velocities are for the γ ray of 23.87 keV. The splitting has the sign of eQVzz, for the excited level's tabulated quadrupole moment Q of −132 mb (Stone, IAEA, INDC(NDS)-0833, 2021). A site's number counts its element's sites in the structure's order.", "The isomer shift is against CaSnO₃ or SnO₂, from the density at the nucleus by a straight line that is fitted to the measured shifts of 27 sites. How well it ranks similar crystals hasn't been tested.", "Spin–orbit coupling is left out, which can move the gradients at and beside Sn. In our tests it moved some heavy elements' by next to nothing, and Bi's in Bi₂Se₃ by over half."], "structure": {"cell": {"a": 4.662, "c": 11.375}, "sites": [["Ba", "2g", 0, 0.5, 0.253], ["Mg", "1a", 0, 0, 0], ["Cu", "1b", 0.5, 0.5, 0], ["Cu", "2g", 0, 0.5, 0.6247], ["Sn", "1c", 0.5, 0.5, 0.5], ["Sn", "1d", 0, 0, 0.5], ["Sn", "2g", 0, 0.5, 0.8608]], "relaxed_in": "r²SCAN", "starting_structure": "a calculated one from the Alexandria database"}, "values": {"sites": {"Sn1": {"isomer_shift_mm_per_s": 2.12, "quadrupole_splitting_mm_per_s": 1.38, "Vzz_1e21_V_per_m2": -16.6, "asymmetry": 0, "Vzz_axis": "along c"}, "Sn2": {"isomer_shift_mm_per_s": 2.13, "quadrupole_splitting_mm_per_s": 1.5, "Vzz_1e21_V_per_m2": -18.1, "asymmetry": 0, "Vzz_axis": "along c"}, "Sn3": {"isomer_shift_mm_per_s": 1.94, "quadrupole_splitting_mm_per_s": 0.68, "Vzz_1e21_V_per_m2": -8.13, "asymmetry": 0.28, "Vzz_axis": "at right angles to c"}}, "mean_isomer_shift_mm_per_s": 2.03}, "ground_state": {"method": "r²SCAN", "program": "dft", "energy_above_hull_meV_per_atom": 69, "magnetic_order": "none"}, "notes_on_the_results": {"notes": ["By Löwdin's projections, Sn1's valence shell holds 1.50 s and 2.85 p electrons, of which the p orbital along the axis of Vzz holds 1.10 electrons, and the two across it 0.87 each on average; Sn2's valence shell holds 1.50 s and 2.85 p electrons, of which the p orbital along the axis of Vzz holds 1.11 electrons, and the two across it 0.87 each on average; Sn3's valence shell holds 1.50 s and 3.45 p electrons, of which the p orbital along the axis of Vzz holds 1.21 electrons, and the two across it 1.12 each on average. These counts move charge from anions to cations, so they compare only between sites with like neighbours, and to about 0.03 electron. In our tests such counts followed large changes of a gradient, but not always those of about 10%. In a few test crystals an s electron was worth about +3.6 mm/s of shift, and a p electron −0.4."]}, "run_times": {"this_property": ["r²SCAN single point with electric field gradients, 2 runs (10 atoms): 20 s (768 k-points) and 32 s (1,620 k-points) on 16 vCPUs (AMD EPYC).", "r²SCAN single point (10 atoms, 384 k-points): 33 s on 4 vCPUs (AMD EPYC).", "Together these used 16 vCPU-minutes."]}}